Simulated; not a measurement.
{"formula": "MnB2", "space_group": "P6/mmm", "property": "an error bar on a formation energy", "method": {"name": "BEEF-vdW's ensemble, starting from the crystal as relaxed in r²SCAN", "program": "VASP 6.6.1", "settings": {"compare": "elements"}, "run_in": "BEEF-vdW", "as_run": ["Energies in BEEF-vdW, by VASP. Each spread is one standard deviation over its ensemble of functionals, with the structures and densities held.", "The crystal was relaxed again in BEEF-vdW, from its ground state's magnetic order, and its volume fell by 1.7%."], "by_quantity": ["formation energy: BEEF-vdW, with its ensemble's spread"], "in_general": "The crystal, its elements and competing phases are relaxed in BEEF-vdW, a trained functional with an ensemble of variants (Wellendorff et al., 2012). Of our 124 nonmagnetic compounds, 65% had a measured enthalpy within one spread. BEEF-vdW's formation enthalpies were 0.18 eV per atom too shallow for insulators, 0.12 for carbides, nitrides and borides, and about right for intermetallics. The spread misses errors that all variants share, as in NiO. VASP gives the energies, their parts, forces and stresses, and ASE makes the ensemble's members from the parts. Our own scripts step the structures to their minima, take differences between phases, and work out the members' spread and shares."}, "notes": ["Energies in BEEF-vdW, by VASP. Each spread is one standard deviation over its ensemble of functionals, with the structures and densities held.", "It wasn't set against any competing phase.", "All the ensemble's functionals are GGAs, so its spread leaves out what a U or exact exchange would do to d or f electrons with moments. Our 124 test compounds had no moments."], "structure": {"cell": {"a": 3.005, "c": 3.021}, "sites": [["Mn", "1a", 0, 0, 0], ["B", "2d", "1/3", "2/3", 0.5]], "relaxed_in": "r²SCAN", "starting_structure": "a measured one from the Crystallography Open Database"}, "values": {"formation_energy_in_BEEF-vdW_in_eV_per_atom": -0.329, "spread_of_the_formation_energy_over_BEEF-vdW's_ensemble_in_eV_per_atom": 0.11}, "notes_on_the_results": {"notes": ["The crystal was relaxed again in BEEF-vdW, from its ground state's magnetic order, and its volume fell by 1.7%.", "Formation energy: −0.329 eV per atom, with a spread of 0.110, from α-Mn (space group I-43m, taken as ferrimagnetic, unlike the real metal) and α-rhombohedral B (space group R-3m)."], "on_the_method": {"uncertainty_of_the_calculation": {"formation energy": "0.11 eV per atom"}}}, "run_times": {"this_calculation": ["VASP, BEEF-vdW single point, 2 runs (6 atoms, spin-polarised): 21 s (108 k-points, light settings) and 55 s (1,183 k-points) on 16 vCPUs (AMD EPYC).", "The learned potential PET-OMat, finite-difference Hessian to precondition DFT's relaxation (6 atoms): 9 s on 4 vCPUs (AMD EPYC).", "VASP, BEEF-vdW relaxation (6 atoms, 500 k-points, spin-polarised, 4 steps): 2.1 min on 16 vCPUs (AMD EPYC).", "VASP, BEEF-vdW single point with its error ensemble, 2 runs: 36 s (6 atoms, 1,183 k-points, spin-polarised) and 36 s (12 atoms, 6×6×6 k-mesh) on 16 vCPUs.", "VASP, BEEF-vdW single point with its error ensemble (29 atoms, 6×6×6 k-mesh, spin-polarised): 30 min on 32 vCPUs (AMD EPYC).", "Together these used 17 vCPU-hours."]}}